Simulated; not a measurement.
{"formula": "Dy(SeO3)Cl", "space_group": "Pnma", "property": "phonon spectrum", "method": {"name": "harmonic phonons by finite displacements in r²SCAN", "program": "Our DFT code for the forces and phonopy 4.13 for the interpolation, with our own scripts for the force constants and sums", "known_error": "In our tests of r²SCAN on insulators without moments, the highest optical frequency at Γ, without any longitudinal shift, was typically 1.3% from the measured one (91 crystals) and the entropy at 298 K 1.2% (62), with nine in ten within about 6 and 4%, but one soft polar mode was 30% too low."}, "notes": ["The force constants are from frozen waves at 8 distinct wavevectors, on a superlattice that is at least 13 Å across.", "The LO–TO splitting is from Born charges and ε∞ found by perturbation theory in our DFT code with r²SCAN.", "The optical frequencies at Γ are without the shift of the longitudinal modes.", "The sums over the modes are given whether or not the crystal survives to each temperature, and leave out anharmonicity and thermal expansion.", "The sums also lack the part of the 4f electrons that are held in the core.", "An instability between the calculated wavevectors could be missed, as could a weak one to a uniform strain.", "The Debye temperature is that of a Debye spectrum with the same mean frequency, and can lie far from the usual one, which rests on the sound waves.", "The dispersion's lines are in the reciprocal axes of the conventional cell, and run from Γ up to the wave that doubles the primitive cell. A point with * is interpolated, which is least sure for the lowest branches, and can make a real mode imaginary. At ζ = 0 the longitudinal modes have their shift for that direction.", "Wavevectors q are in the reciprocal axes of the conventional cell.", "Our tests of these vibrations against measurement had no crystal with a partly filled 4f shell in the core.", "The remaining notes are on the crystal's structure and ground state.", "Dy is calculated as trivalent, with its 4f electrons held in the core, so their moment and levels are left out. Its PAW file is pslibrary's, regenerated with an added f projector that was set by agreement with VASP.", "The gap in r²SCAN is usually too narrow, but the 4f levels that are left out, above all Pr's and Tb's, can really lie inside a wide gap, and make the real one narrower still."], "values": {"has_imaginary_modes": false, "highest_frequency_cm-1": 909, "optical_frequencies_at_gamma_cm-1": [41, 59, 63, 66, 69, 72, 73, 81, 83, 85, 94, 98, 99, 103, 106, 107, 108, 110, 121, 135, 140, 143, 144, 148, 154, 159, 179, 182, 185, 194, 200, 203, 213, 216, 228, 231, 234, 235, 241, 246, 254, 286, 298, 303, 306, 333, 341, 348, 351, 422, 432, 438, 441, 498, 516, 516, 529, 653, 653, 704, 707, 733, 764, 784, 833, 861, 872, 875, 878], "highest_longitudinal_frequency_at_gamma_cm-1": 909, "frequencies_at_zone_boundary_cm-1": {"q = (1/2, 0, 0)": [27, 27, 47, 47, 57, 57, 70, 70, 74, 74, 78, 78, 96, 96, 98, 98, 108, 108, 120, 120, 124, 124, 133, 133, 142, 142, 148, 148, 165, 165, 187, 187, 189, 189, 213, 213, 224, 224, 234, 234, 238, 238, 262, 262, 293, 293, 305, 305, 335, 335, 350, 350, 433, 433, 445, 445, 505, 505, 542, 542, 654, 654, 705, 705, 746, 746, 818, 818, 868, 868, 875, 875], "q = (1/2, 0, 1/2)": [29, 29, 35, 35, 71, 71, 75, 75, 76, 76, 82, 82, 87, 87, 101, 101, 104, 104, 108, 108, 123, 123, 130, 130, 151, 151, 153, 153, 164, 164, 189, 189, 190, 190, 210, 210, 227, 227, 233, 233, 245, 245, 249, 249, 299, 299, 300, 300, 336, 336, 349, 349, 436, 436, 439, 439, 509, 509, 527, 527, 654, 654, 705, 705, 760, 760, 811, 811, 874, 874, 878, 878], "q = (0, 0, 1/2)": [31, 31, 48, 48, 68, 68, 71, 71, 81, 81, 81, 81, 92, 92, 97, 97, 101, 101, 105, 105, 121, 121, 136, 136, 140, 140, 144, 144, 164, 164, 187, 187, 192, 192, 209, 209, 229, 229, 236, 236, 249, 249, 266, 266, 291, 291, 307, 307, 335, 335, 350, 350, 426, 426, 440, 440, 504, 504, 528, 528, 653, 653, 705, 705, 768, 768, 813, 813, 871, 871, 897, 897], "q = (0, 1/2, 0)": [43, 43, 46, 46, 58, 58, 72, 72, 84, 84, 92, 92, 104, 104, 108, 108, 108, 108, 129, 129, 130, 130, 135, 135, 139, 139, 146, 146, 156, 156, 170, 170, 211, 211, 211, 211, 225, 225, 226, 226, 234, 234, 242, 242, 295, 295, 311, 311, 347, 347, 356, 356, 427, 427, 439, 439, 502, 502, 518, 518, 694, 694, 746, 746, 774, 774, 786, 786, 865, 865, 873, 873], "q = (0, 1/2, 1/2)": [45, 45, 58, 58, 69, 69, 76, 76, 87, 87, 89, 89, 91, 91, 109, 109, 110, 110, 124, 124, 126, 126, 134, 134, 146, 146, 154, 154, 156, 156, 161, 161, 201, 201, 215, 215, 225, 225, 235, 235, 238, 238, 242, 242, 300, 300, 309, 309, 348, 348, 355, 355, 424, 424, 440, 440, 502, 502, 518, 518, 698, 698, 729, 729, 760, 760, 798, 798, 865, 865, 889, 889], "q = (1/2, 1/2, 1/2)": [55, 55, 55, 55, 67, 67, 67, 67, 91, 91, 91, 91, 99, 99, 99, 99, 123, 123, 123, 123, 136, 136, 136, 136, 139, 139, 139, 139, 166, 166, 166, 166, 212, 212, 212, 212, 225, 225, 225, 225, 238, 238, 238, 238, 304, 304, 304, 304, 350, 350, 350, 350, 436, 436, 436, 436, 510, 510, 510, 510, 708, 708, 708, 708, 782, 782, 782, 782, 873, 873, 873, 873], "q = (1/2, 1/2, 0)": [58, 58, 58, 58, 64, 64, 64, 64, 90, 90, 90, 90, 112, 112, 112, 112, 120, 120, 120, 120, 127, 127, 127, 127, 145, 145, 145, 145, 161, 161, 161, 161, 210, 210, 210, 210, 226, 226, 226, 226, 240, 240, 240, 240, 304, 304, 304, 304, 351, 351, 351, 351, 436, 436, 436, 436, 511, 511, 511, 511, 711, 711, 711, 711, 782, 782, 782, 782, 869, 869, 869, 869]}, "dispersion_cm-1": {"(ζ, 0, 0)": {"ζ = 0": [0, 0, 0, 41, 59, 63, 66, 69, 72, 73, 81, 85, 94, 94, 98, 99, 103, 106, 108, 108, 110, 121, 135, 140, 143, 144, 148, 154, 159, 179, 182, 185, 194, 200, 213, 216, 218, 229, 231, 234, 235, 246, 254, 268, 286, 298, 303, 306, 333, 341, 348, 351, 422, 438, 441, 452, 498, 516, 529, 555, 653, 653, 704, 707, 733, 764, 803, 833, 862, 872, 875, 878], "ζ = 1/4*": [13, 30, 31, 37, 61, 61, 66, 69, 70, 76, 80, 83, 89, 95, 97, 101, 104, 112, 115, 115, 117, 117, 138, 140, 141, 144, 145, 149, 159, 177, 180, 186, 192, 196, 212, 217, 218, 228, 232, 235, 236, 242, 258, 266, 288, 299, 301, 307, 333, 338, 349, 351, 426, 437, 441, 449, 500, 512, 534, 551, 653, 654, 704, 706, 737, 758, 808, 828, 863, 872, 875, 875], "ζ = 1/2": [27, 27, 47, 47, 57, 57, 70, 70, 74, 74, 78, 78, 96, 96, 98, 98, 108, 108, 120, 120, 124, 124, 133, 133, 142, 142, 148, 148, 165, 165, 187, 187, 189, 189, 213, 213, 224, 224, 234, 234, 238, 238, 262, 262, 293, 293, 305, 305, 335, 335, 350, 350, 433, 433, 445, 445, 505, 505, 542, 542, 654, 654, 705, 705, 746, 746, 818, 818, 868, 868, 875, 875]}, "(0, ζ, 0)": {"ζ = 0": [0, 0, 0, 41, 59, 63, 66, 69, 72, 73, 81, 83, 85, 94, 98, 103, 106, 107, 108, 110, 115, 121, 135, 140, 143, 144, 148, 154, 175, 179, 182, 185, 194, 200, 203, 213, 216, 228, 231, 234, 235, 241, 246, 254, 286, 298, 303, 320, 333, 348, 351, 355, 422, 432, 438, 441, 498, 516, 517, 529, 653, 704, 707, 733, 764, 764, 784, 833, 861, 872, 875, 878], "ζ = 1/4*": [19, 24, 53, 58, 63, 64, 66, 72, 78, 79, 81, 87, 87, 102, 104, 105, 108, 109, 110, 114, 122, 125, 129, 139, 140, 141, 152, 158, 160, 173, 176, 178, 199, 206, 208, 214, 220, 228, 228, 233, 234, 238, 241, 249, 290, 298, 305, 317, 338, 351, 352, 356, 423, 431, 439, 440, 499, 511, 516, 524, 668, 709, 721, 745, 760, 767, 781, 821, 861, 872, 872, 876], "ζ = 1/2": [43, 43, 46, 46, 58, 58, 72, 72, 84, 84, 92, 92, 104, 104, 108, 108, 108, 108, 129, 129, 130, 130, 135, 135, 139, 139, 146, 146, 156, 156, 170, 170, 211, 211, 211, 211, 225, 225, 226, 226, 234, 234, 242, 242, 295, 295, 311, 311, 347, 347, 356, 356, 427, 427, 439, 439, 502, 502, 518, 518, 694, 694, 746, 746, 774, 774, 786, 786, 865, 865, 873, 873]}, "(0, 0, ζ)": {"ζ = 0": [0, 0, 0, 41, 59, 63, 69, 69, 72, 73, 81, 83, 85, 94, 98, 99, 103, 106, 107, 109, 110, 121, 135, 142, 143, 144, 148, 154, 159, 179, 182, 185, 194, 200, 203, 214, 228, 231, 234, 235, 241, 246, 253, 284, 286, 298, 303, 306, 333, 341, 348, 351, 422, 432, 440, 441, 498, 516, 517, 535, 653, 653, 704, 707, 764, 784, 791, 833, 861, 875, 878, 909], "ζ = 1/4*": [18, 27, 39, 44, 61, 68, 71, 72, 72, 77, 80, 81, 87, 92, 95, 95, 99, 102, 107, 117, 122, 124, 127, 136, 139, 146, 146, 151, 160, 173, 180, 190, 193, 196, 205, 212, 228, 230, 235, 236, 243, 253, 253, 279, 288, 296, 304, 307, 333, 339, 349, 351, 423, 430, 440, 441, 500, 510, 522, 533, 653, 653, 704, 707, 764, 778, 798, 827, 865, 874, 884, 906], "ζ = 1/2": [31, 31, 48, 48, 68, 68, 71, 71, 81, 81, 81, 81, 92, 92, 97, 97, 101, 101, 105, 105, 121, 121, 136, 136, 140, 140, 144, 144, 164, 164, 187, 187, 192, 192, 209, 209, 229, 229, 236, 236, 249, 249, 266, 266, 291, 291, 307, 307, 335, 335, 350, 350, 426, 426, 440, 440, 504, 504, 528, 528, 653, 653, 705, 705, 768, 768, 813, 813, 871, 871, 897, 897]}}, "density_of_states": {"bin_width_cm-1": 50, "percent_of_modes": [3, 16, 18, 9, 14, 3, 6, 3, 6, 0, 5, 0, 0, 2, 3, 4, 2, 6, 0]}, "mean_frequency_cm-1": 305, "mean_frequency_by_element_cm-1": {"Dy": 132, "Se": 258, "Cl": 144, "O": 431}, "debye_temperature_of_the_mean_frequency_K": 585, "widest_gap_cm-1": 98, "branch_groups": [{"branches": 48, "range_cm-1": [0, 320], "kinetic_energy_percent": {"O": 32, "Cl": 25, "Dy": 25, "Se": 19}}, {"branches": 4, "range_cm-1": [333, 357], "kinetic_energy_percent": {"O": 92}}, {"branches": 4, "range_cm-1": [422, 452], "kinetic_energy_percent": {"O": 78, "Se": 20}}, {"branches": 4, "range_cm-1": [498, 555], "kinetic_energy_percent": {"O": 83, "Se": 16}}, {"branches": 8, "range_cm-1": [653, 833], "kinetic_energy_percent": {"O": 87, "Se": 13}}, {"branches": 4, "range_cm-1": [861, 909], "kinetic_energy_percent": {"O": 90}}], "zero_point_energy_meV_per_atom": 56.7, "vibrational_free_energy_meV_per_atom": {"50 K": 56, "100 K": 53, "200 K": 38, "298 K": 14, "600 K": -96, "1000 K": -298}, "vibrational_entropy_J_per_K_mol_atoms": {"50 K": 3.3, "100 K": 9.3, "200 K": 19.3, "298 K": 26.8, "600 K": 42.1, "1000 K": 54.3}, "isochoric_heat_capacity_J_per_K_mol_atoms": {"50 K": 5.9, "100 K": 11.6, "200 K": 17.3, "298 K": 20.1, "600 K": 23.3, "1000 K": 24.3}, "isochoric_specific_heat_at_298_K_J_per_g_K": 0.371, "mean_on_site_force_constant_N_per_m": {"Dy": 219, "Se": 548, "Cl": 55, "O": 240}, "rms_displacement_along_one_axis_at_298_K_Å": {"Dy": 0.089, "Se": 0.098, "Cl": 0.149, "O": 0.125}, "rms_displacement_along_one_axis_at_0_K_Å": {"Dy": 0.033, "Se": 0.04, "Cl": 0.066, "O": 0.065}, "rms_displacement_by_axis_at_298_K_Å": {"Dy": {"a": 0.102, "b": 0.079, "c": 0.083}, "Se": {"a": 0.098, "b": 0.097, "c": 0.099}, "Cl": {"a": 0.128, "b": 0.189, "c": 0.12}, "O": {"a": 0.137, "b": 0.111, "c": 0.125}}}, "structure": {"cell": {"a": 7.286, "b": 6.938, "c": 8.79}, "sites": [["Dy", "4c", 0.1035, 0.25, 0.0385], ["Se", "4c", 0.2113, 0.25, 0.6323], ["Cl", "4c", 0.436, 0.25, 0.1846], ["O", "4c", 0.2504, 0.25, 0.8198], ["O", "8d", 0.1407, 0.573, 0.0691]], "relaxed_in": "r²SCAN", "starting_structure": "a calculated one from the Materials Project"}, "ground_state": {"method": "r²SCAN", "program": "our DFT code", "energy_above_hull_meV_per_atom": 0, "magnetic_order_without_4f_moments": "none"}, "notes_on_the_results": {"notes": ["The zone's boundary is listed only where a wave doubles the cell. The softest mode there has 50% of its kinetic energy on Dy, 25% on Se, 14% on O and 11% on Cl, and moves the atoms mostly along b."]}, "run_times": {"this_property": ["Our DFT code, r²SCAN single point (24 atoms, 32 k-points): 31 s on 4 vCPUs (AMD EPYC).", "Our DFT code, r²SCAN single point, 91 runs: from 12 s (24 atoms, 32 k-points) to 32 s (48 atoms, 16 k-points) on 16 vCPUs (AMD EPYC), summing to 35 min.", "Our DFT code, r²SCAN DFPT permittivity and Born charges with their ground state (24 atoms, 24 k-points, 96-point k-mesh for the field's response in a reduced basis): 3.2 min on 16 vCPUs (AMD EPYC).", "phonopy, phonon spectrum and thermal properties from given force constants (24 atoms): 5 s on 4 vCPUs (AMD EPYC).", "phonopy, phonon density of states from given force constants (24 atoms): 2 s on 4 vCPUs (AMD EPYC).", "phonopy, phonon dispersion from given force constants (24 atoms): 2 s on 4 vCPUs (AMD EPYC).", "Together these used 10 vCPU-hours."]}}